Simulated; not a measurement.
{"formula": "Rb3PtO2", "space_group": "Pnnm", "property": "relaxed structure and formation energy", "method": {"name": "r²SCAN+rVV10", "program": "dft"}, "notes": ["The values with spin–orbit coupling rest on a further run, with no atom moved and the spins started along c. All the others leave it out.", "The hull is built from a list of measured and predicted phases of these elements, in the same method. Most of those were relaxed by a learned potential and then loosely by DFT, which in a few left the potential's cell as it was.", "In our tests the cohesive energies of 22 transition metals missed by 0.4 eV per atom on average, and a compound carries its elements' errors in proportion.", "A label such as Rb1 counts that element's sites, in the structure's order.", "The formation energy is relative to bcc Rb, fcc Pt and O₂ molecules.", "Our list of phases has no other structure of this formula, so none was compared.", "Its gap is called direct or indirect in the zone of the magnetic cell, which is twice as large as the crystal's primitive cell and folds its bands.", "Without a U, the gap in r²SCAN+rVV10 of a compound with moments on an open d shell can be several times too narrow.", "The magnetic orders were compared without spin–orbit coupling, which is strong on Pt, and can change which is lowest.", "r²SCAN+rVV10 can choose the wrong magnetic order, or give one to a crystal that really has none."], "caution": "Some of these results are doubtful; see the notes after them.", "values": {"formation_energy_eV_per_atom": -1.064, "energy_above_hull_meV_per_atom": 0, "cohesive_energy_eV_per_atom": 3.45, "band_gap_eV": 0.32, "gap_is_direct": false, "least_direct_gap_eV": 0.39, "density_g_per_cm3": 5.48, "volume_Å3_per_atom": 24.42, "magnetic_order": "antiferromagnetic", "kind_of_order_is_decided_in_this_method": false, "net_moment_μB_per_formula_unit": 0.0, "formation_energy_with_spin_orbit_eV_per_atom": -1.059, "band_gap_with_spin_orbit_eV": 0.33, "dimensions_of_bonding": 3, "is_polar": false, "nearest_neighbours_Å": {"Pt–O": 1.94, "Rb–O": 2.68}, "neighbours": {"Rb1": "4 O at 2.97 Å [RbO₄ square, angles 80 to 100°]", "Rb2": "3 O (1 at 2.68 and 2 at 2.76 Å) [RbO₃ trigonal plane]", "Pt": "2 O at 1.94 Å (180° apart)", "O": "1 Pt at 1.94 Å and 5 Rb (1 at 2.68, 2 at 2.76 and 2 at 2.97 Å) [OPtRb₅ octahedron, uneven bonds, angles 74 to 110°]"}, "shortest_distances_of_other_pairs_Å": {"Rb–Pt": 3.45, "Rb–Rb": 3.46}, "lowest_mixture_of_other_formulas": [{"formula": "Rb2PtO2", "space_group": "I4/mmm", "share_of_atoms": 0.5, "formation_energy_eV_per_atom": -1.17, "structure_is_by_analogy": true}, {"formula": "Rb2O", "space_group": "Fm-3m", "share_of_atoms": 0.4, "formation_energy_eV_per_atom": -1.123, "structure_is_from": "the Materials Project"}, {"formula": "RbPt2", "space_group": "Cmce", "share_of_atoms": 0.1, "formation_energy_eV_per_atom": -0.23, "structure_is_by_analogy": true}], "energy_above_that_mixture_meV_per_atom": -7}, "structure": {"cell": {"a": 5.991, "b": 10.77, "c": 4.542}, "sites": [["Rb", "2a", 0, 0, 0], ["Rb", "4g", 0.3948, 0.234, 0], ["Pt", "2c", 0, 0.5, 0], ["O", "4g", 0.2522, 0.6126, 0]], "relaxed_in": "r²SCAN+rVV10", "before_relaxation": {"source": "a calculated one from the Open Quantum Materials Database", "space_group": "Pnnm", "cell": {"a": 6.074, "b": 11.261, "c": 4.536}, "sites": [["Rb", "2a", 0, 0, 0], ["Rb", "4g", 0.4253, 0.2251, 0], ["Pt", "2c", 0, 0.5, 0], ["O", "4g", 0.2426, 0.6145, 0]]}}, "notes_on_the_results": {"notes": ["DFT reaches this structure both by itself and after a learned potential has taken the relaxation's first steps. No distortion of lower symmetry was looked for, except any that an order of spins or orbitals brings, so the crystal may be unstable against one.", "The lowest orders that were compared lie within 1 meV per magnetic atom of each other, so in this method the crystal would order only below about 10 K, if at all, unless other pairs of spins couple more strongly.", "The relaxed crystal is itself among the listed phases, one from OQMD.", "The magnetic order is undecided, since the lowest states are too close to rank with confidence.", "The gap depends on the order: in r²SCAN+rVV10 and on the same k-points, another state, with a net moment of 1.0 μB per formula unit, has a gap that is 0.12 eV narrower.", "Spin–orbit coupling changes the gap by at most a third, and on average narrows the direct gaps by under a third of the least one, so the bands are taken not to be inverted by it."], "on_the_method": {"known_error": "On compounds with a large volume per atom in our tests, it missed measured formation enthalpies by 0.06 eV per atom and volumes by 1.7% on average. Its competing phases and elements may have used any of our builds. Put on one zero, their energies agreed within 0.13 meV per atom in nine of ten, but about one magnetic run in fifty ended in another state."}}, "run_times": {"relaxation_and_ground_state": ["The learned potential PET-MAD, first guess at the structure, which DFT may not use (12 atoms): 16 s on 4 vCPUs (AMD EPYC).", "r²SCAN+rVV10 single point, 5 runs (12 atoms): from 11 s (60 k-points, light settings) to 20 s (36 k-points, spin-polarised) on 4 vCPUs (Intel Xeon), summing to 83 s.", "r²SCAN+rVV10 single point, 10 runs (spin-polarised): from 6 s (12 atoms, 60 k-points, light settings) to 16 s (24 atoms, 30 k-points, light settings) on 16 vCPUs, summing to 1.9 min.", "r²SCAN+rVV10 relaxation, 2 runs (12 atoms, spin-polarised): 9 s (60 k-points, 6 steps) and 10 s (36 k-points, 5 steps) on 16 vCPUs.", "r²SCAN+rVV10 single point with band energies, 3 runs (24 atoms, spin-polarised): from 20 s (72 k-points, bands at 35 k-points) to 80 s (72 k-points, bands at 132 k-points) on 16 vCPUs, summing to 2.1 min.", "r²SCAN+rVV10+SOC single point with band energies, 2 runs (24 atoms, 32 k-points): 73 s (bands at 16 k-points) and 2.8 min (with a search for the band edges over many further k-points) on 16 vCPUs (Intel Xeon).", "Together these used 2.3 vCPU-hours."]}}